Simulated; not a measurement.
{"property": "adsorption energy", "adsorbate": "Ru(EtCp)2", "adsorbate_name": "bis(ethylcyclopentadienyl)ruthenium", "adsorbate_formula": "C14H18Ru", "surface": "Mo(110), with half a layer of O in threefold hollows (2×1)", "series": ["Adsorption of compounds of Ru on Mo(110), with half a layer of O in threefold hollows (2×1), changing the ligands", "Adsorption of Ru(EtCp)2 on metals with adsorbed O, changing the metal, with its usual cover of O", "Adsorption of Ru(EtCp)2 on the metals, nitrides and oxides that meet in selective deposition, changing the surface"], "definition": "The energy of the slab with one adsorbate, less those of the relaxed clean slab and the free adsorbate, so that a negative one means binding. It has no zero-point, thermal or spin–orbit term.", "method": "Plane-wave PAW DFT, with a dipole correction and Gaussian smearing of 0.2 eV, extrapolated to none. r²SCAN+rVV10 relaxed the slabs at a cutoff of 570 eV with a Γ-centred 3×3 mesh. rev-vdW-DF2 and vdW-DF2 each relaxed the lowest structure and its references again, with no search of its own (so a looser form may be lower in it) and with the slab scaled to its own lattice, at 510 eV (570 for vdW-DF2). The free adsorbate is in a box, at Γ with 0.01 eV of smearing, relaxed from a conformer that the learned potential OrbMol chose. The DFT code's cutoffs are the middle of a smooth edge, and its single points have its search for lower electronic states. The slab's runs have no spin, and that with the adsorbate was tested for a magnetic state.", "slab": "The slab was cut from the bulk crystal, with 4 atomic layers. The lowest 2 are held at the bulk's places. Its cell has 64 Mo and 8 O, and one adsorbate on one side, which is 0.89 per nm².", "search": "The learned potential PET-MAD with D3 and another learned potential proposed poses from 240 starts and 72 further moves. DFT took a few steps in 14 trials, and went on to relax 4. The search was for the whole molecule, and didn't look for its reactions, whose products may lie much lower. A further search with PET-MAD, from 80 more starts, let the molecule's ligands slip on its metal, and DFT's trials include its best whole poses. Starts were put in contact, so a barrier may lie between the gas and a structure here.", "known_errors": "This sort of face wasn't checked against measurements. On others r²SCAN+rVV10 mostly bound small adsorbates too strongly, with mean errors of 23% for atoms, radicals and CO on bare metals, 31% for other molecules there and 41% on bare conducting compounds. Against the RPA on its own structures, on Cu, Ru, Mo and TiN, r²SCAN+rVV10 bound molecules more strongly by 0.42 eV on average (44%, in 38 cases), and atoms and radicals by 0.45 eV (12%, in 17). rev-vdW-DF2 did so by 21% and 13%. In 70 random cases, two searches that were at least as thorough as this one differed by over 0.05 eV in five (by up to 1.2 eV, or about 50%), and in a sixth only one of them found a minimum with the molecule whole. So a lower structure is missed in a few per cent or more. In 25 cases, 1.3 to 2 times the area moved the energy by 0.02 eV on average (1%), and 0.19 at most. On ten metallic faces two more held layers moved CO's and O's energies by 0.06 eV on average (2%), and by 0.13 at most.", "notes": ["The pattern of O is borrowed from W(110).", "Relaxed again without the slab, the molecule ended 0.01 eV below its first form in r²SCAN+rVV10, and the energies count from that lower one, which needn't be the lower in the other functionals."], "adsorption_energy_eV": {"r²SCAN+rVV10": -1.11, "rev-vdW-DF2": -0.9, "vdW-DF2": -0.8}, "agreement": "The 3 functionals agree on the sign. They span 0.31 eV, or 28% of r²SCAN+rVV10's value.", "log10_of_the_desorption_rate_per_s": {"about": "Only an estimate, which takes the binding energy for the barrier. Its prefactor of 1e16 per second is assumed, and could be off by two or three powers of ten. Each 0.1 eV of error in the energy is about another, and r²SCAN+rVV10 mostly binds too strongly, so the true rate is probably higher, and may lie outside the range. A reaction may come first.", "150 °C": {"r²SCAN+rVV10": 3, "range_over_the_functionals": [3, 6]}, "300 °C": {"r²SCAN+rVV10": 6, "range_over_the_functionals": [6, 9]}}, "in_r²SCAN+rVV10": {"geometry": {"about": "A bond here is a distance within 0.4 Å of the sum of two covalent radii, or 0.3 Å with H, and a partial one within about 0.7 Å.", "binding": "Its C is near enough to the surface's Mo for a long or partial bond.", "bonds_to_the_surface": {"adsorbate C (which had bonds to 2 C, 1 H and 1 Ru) to surface Mo (which had 1 O among its neighbours)": {"ang": [2.99], "bond_index_ICOBI": [0.05]}}, "height_of_its_lowest_C_over_the_outermost_O_ang": 1.78, "its_most_changed_bonds_free_and_adsorbed_ang": {"C–C": [[1.428, 1.449], [1.428, 1.433], [1.523, 1.519], [1.496, 1.499]], "Ru–C": [[2.179, 2.199], [2.175, 2.164], [2.179, 2.169], [2.175, 2.168]]}, "largest_move_in_the_slab_but_for_H_ang": {"O": 0.09}, "shortest_distance_to_its_periodic_images_ang": 2.87}, "parts_of_the_energy_eV": {"straining_the_slab": 0.06, "straining_the_adsorbate": 0.1, "between_its_periodic_images_without_the_slab": -0.04, "joining_the_two_in_those_shapes": -1.23}, "rVV10's_term_within_the_whole_eV": -0.83, "bader_charges_e": {"net_on_the_adsorbate's_atoms": 0.09, "at_its_closest_bonds_before_and_after": {"adsorbate C (which had bonds to 2 C, 1 H and 1 Ru)": [-0.11, -0.2], "surface Mo (which had 1 O among its neighbours)": [0.37, 0.41]}}, "dipole_of_the_free_adsorbate_debye": 0.44, "work_function_clean_and_covered_eV": [5.17, 4.32], "d_band_centre_of_the_clean_site_from_the_fermi_level_eV": {"Mo": -0.37}, "other_relaxed_structures": [{"binding": "Its H is near enough to the surface's Mo for a long or partial bond.", "closest_bonds": ["adsorbate H (which had bonds to 1 C) to surface Mo (which had 1 O among its neighbours), 2.47 Å"], "energy_from_the_same_zero_eV": -1.1}, {"binding": "No atom of it is within bonding distance of the surface, and it has no ordinary hydrogen bond.", "energy_from_the_same_zero_eV": -1.05}], "structure": {"about": "In Å, from the slab's nearest atom, with z along the outward normal.", "cell_ang": [[10.891, 0.0, 0.0], [-3.63, 10.268, 0.0], [0.0, 0.0, 32.0]], "adsorbate": ["Ru -1.17 -3.19 3.83", "C 0.64 -3.44 5.03", "C 0.35 -2.04 4.89", "C 1.23 -0.99 4.28", "C 2.18 -1.50 3.21", "C -0.93 -1.82 5.49", "C -1.42 -3.06 5.99", "C -0.45 -4.06 5.70", "H 1.52 -3.94 4.66", "H 0.59 -0.20 3.86", "H 1.81 -0.51 5.08", "H 2.90 -2.21 3.62", "H 2.75 -0.68 2.77", "H 1.64 -2.00 2.41", "H -1.43 -0.86 5.56", "H -2.36 -3.21 6.50", "H -0.53 -5.11 5.94", "C -3.01 -3.70 2.75", "C -2.58 -2.38 2.37", "C -3.32 -1.09 2.49", "C -4.69 -1.21 3.15", "C -1.28 -2.52 1.78", "C -0.91 -3.92 1.81", "C -1.99 -4.63 2.42", "H -3.96 -3.94 3.19", "H -2.70 -0.36 3.00", "H -3.46 -0.68 1.47", "H -4.60 -1.60 4.16", "H -5.33 -1.88 2.57", "H -5.18 -0.24 3.19", "H -0.64 -1.70 1.48", "H 0.06 -4.33 1.53", "H -2.04 -5.70 2.56"], "nearest_atoms_of_the_slab": ["O 0.00 0.00 0.00", "O 0.97 -2.54 0.00", "O 1.80 -5.14 0.01", "O -5.47 0.00 0.01", "O -4.57 -2.58 -0.01", "Mo -4.03 -0.94 -1.12", "Mo -0.54 -3.42 -1.12", "Mo -1.43 -0.83 -1.19", "O -3.66 -5.14 -0.01", "Mo 0.39 -5.98 -1.19", "O -2.74 -7.71 0.01", "Mo 1.43 -0.94 -1.13", "Mo -3.13 -3.51 -1.12", "Mo 2.34 -3.52 -1.13", "Mo -2.22 -6.08 -1.12", "Mo -2.34 1.73 -1.17", "Mo -4.93 1.62 -1.11"]}}, "as_the_other_functionals_relaxed_it": {"rev-vdW-DF2": {"lattice_longer_by_percent": 0.1, "binding": "No atom of it is within bonding distance of the surface, and it has no ordinary hydrogen bond.", "distance_from_its_C_to_Mo_ang": 3.02}, "vdW-DF2": {"lattice_longer_by_percent": 2.7, "binding": "No atom of it is within bonding distance of the surface, and it has no ordinary hydrogen bond.", "distance_from_its_H_to_Mo_ang": 3.01}}, "orbital_levels_from_the_vacuum_eV": {"about": "An empty level within 1.2 eV of the vacuum is left out.", "r²SCAN+rVV10": {"free_adsorbate": {"highest_filled": -4.72}}}, "runs_below": "They are those on the slab with its adsorbate, and any that ran out of memory. The references' had like inputs, and are left out with their warnings. The first steps were stopped after six on purpose, which the DFT code can call a failure.", "run_times": ["run in the DFT code that needed more memory, 12 runs: 72 to 166 s each on 8 vCPUs (AMD EPYC).", "relaxations with a learned potential, and not DFT, 2 runs (105 atoms): 3 to 44 s each on one shared H100.", "anneals by molecular dynamics, and relaxations with a learned potential, and not DFT (105 atoms): 44 s on one shared H100.", "search for poses with the learned potential PET-MAD-S 1.6.0 and D3, 2 runs (105 atoms): 1,132 to 1,726 s each on 16 vCPUs (AMD EPYC).", "r²SCAN+rVV10 first steps from several poses in the DFT code, 4 runs (105 atoms): 456 to 1,229 s each on 16 vCPUs (AMD EPYC).", "r²SCAN+rVV10 relaxation, 4 runs (105 atoms): 279 to 876 s each on 16 vCPUs (AMD EPYC).", "r²SCAN+rVV10 single point (105 atoms): 526 s on 32 vCPUs (AMD EPYC).", "r²SCAN+rVV10 single point, 3 runs (105 atoms): 209 to 217 s each on 16 vCPUs (AMD EPYC).", "rev-vdW-DF2 relaxation (105 atoms): 1,105 s on 8 vCPUs (AMD EPYC).", "rev-vdW-DF2 single point (105 atoms): 58 s on 16 vCPUs (AMD EPYC).", "vdW-DF2 relaxation (105 atoms): 432 s on 16 vCPUs (AMD EPYC).", "vdW-DF2 single point (105 atoms): 96 s on 16 vCPUs (AMD EPYC)."]}